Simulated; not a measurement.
{"material": "amorphous Zn₁O₀.₇₃N₀.₁₈ on 4H-SiC", "family": "amorphous insulators on GaN and silicon carbide", "design": {"channel": "4H-SiC", "host": "Zn", "guest": null, "share": 0.3, "nitrogen": 0.2}, "what": "one cell of amorphous Zn₁O₀.₇₃N₀.₁₈", "formula": "Zn77N14O56", "method": "Quenched from the melt with the learned potential PET-MAD, which also gave the vibrations, and relaxed with its cell in r²SCAN (our DFT code). The gap with vibrations is from one snapshot, so its difference from the gap at rest is noisy. A gap is at Γ. It passes over one filled level for every 20 anions, and up to as many empty ones that are spread over fewer than ten atoms. The optical permittivity is from r²SCAN in VASP.", "check_against_measurements": {"summary": "Barriers for holes were compared with 18 photoemission values from three groups, mostly of simple oxides on GaN. A change of insulator within one group's values was 0.63 eV off, against 1.03 eV for predicting no change, but among the metal oxides alone it was hardly better than predicting no change. Barriers for electrons failed the same check (1.6 eV off, no better than no change), and oxynitrides, the interface's own dipole and the other properties are unchecked.", "properties": {"barrier for holes": {"bar": "missed, with an error in a change of 0.63 eV, where 0.5 was allowed and predicting no change gives 1.03", "least_change_taken_as_resolved": "0.65 eV"}}, "failed": {"barrier for electrons": "an error in a change of 1.63 eV, against a bar of 0.50 and 1.60 for predicting no change"}}, "known_limit": "Against 12 measured cases on GaN and SiC, ten of this method's conduction edges were within about 0.8 eV, as often high as low. MgO's was about 3 eV too low, and that of an oxide of Al and Ti 1.5 eV too high. So a change in the barrier for electrons between insulators was no better than predicting none.", "caveats": ["By our own rule, a cell is partly crystallised if its cations' strongest Bragg peak is over half a perfect crystal's. Glassy ones have 0.15 to 0.4 of it, and some lie between.", "The hybrid's gaps of these glasses can miss those of real films by about 2 eV either way. Silica's is 9.9 eV against a measured 8.9 (Afanas'ev and Stesmans, 2000), and MgO's barriers on GaN are 2.3 eV for holes and 0.1 for electrons, against a measured 1.2 and 2.8 (Supardan and colleagues, 2019)."], "quench_ps": 15.9, "partly_crystallised": false, "density_g_cm3": 5.087, "optical_permittivity_zz": 4.958, "gap_ev": {"r2scan": 0.962, "hse06": 1.995, "dielectric_dependent_pbe0": 2.304, "dielectric_dependent_pbe0_with_vibrations": 2.175}, "cations": {"Zn": {"anions_around": 3.597, "median_bond_angstrom": 1.968}}, "largest_force_left_ev_angstrom": 0.021, "structure_from_learned_potential": {"lattice_angstrom": [[12.595, 0.0, 0.0], [0.0, 12.595, 0.0], [0.0, 0.0, 12.595]], "sites_fractional": [["Zn", 0.0388, 0.3296, 0.2093], ["Zn", 0.0954, 0.3165, 0.778], ["O", 0.4135, 0.1453, 0.2244], ["O", 0.3614, 0.3754, 0.2977], ["O", 0.181, 0.5742, 0.2306], ["O", 0.6331, 0.0075, 0.3466], ["O", 0.1302, 0.8516, 0.9621], ["O", 0.3812, 0.9603, 0.3295], ["Zn", 0.2621, 0.4608, 0.5038], ["Zn", 0.622, 0.6879, 0.7095], ["O", 0.1864, 0.3305, 0.1746], ["Zn", 0.7963, 0.1043, 0.0286], ["O", 0.3945, 0.7319, 0.1946], ["Zn", 0.7022, 0.8769, 0.3237], ["O", 0.3973, 0.429, 0.8455], ["O", 0.4834, 0.968, 0.1177], ["O", 0.4706, 0.7621, 0.4503], ["Zn", 0.9993, 0.7522, 0.9906], ["Zn", 0.2751, 0.8615, 0.6441], ["Zn", 0.2678, 0.2269, 0.5792], ["Zn", 0.4557, 0.4768, 0.3727], ["O", 0.1304, 0.4, 0.4077], ["Zn", 0.5404, 0.8958, 0.6455], ["O", 0.3274, 0.7108, 0.6638], ["Zn", 0.5423, 0.4801, 0.1395], ["O", 0.8093, 0.9653, 0.7489], ["O", 0.7981, 0.4138, 0.3334], ["N", 0.6803, 0.8564, 0.9572], ["Zn", 0.7837, 0.5087, 0.4436], ["Zn", 0.3194, 0.4097, 0.7207], ["Zn", 0.4393, 0.6641, 0.0642], ["Zn", 0.4025, 0.7151, 0.8015], ["Zn", 0.113, 0.9171, 0.1019], ["N", 0.3496, 0.3596, 0.5836], ["Zn", 0.4841, 0.6935, 0.3115], ["Zn", 0.8604, 0.272, 0.3733], ["O", 0.817, 0.438, 0.9233], ["N", 0.7643, 0.0157, 0.1443], ["O", 0.7969, 0.0324, 0.5063], ["N", 0.5483, 0.1596, 0.5711], ["Zn", 0.8085, 0.603, 0.6283], ["Zn", 0.0672, 0.8972, 0.5714], ["O", 0.1224, 0.2485, 0.639], ["O", 0.3513, 0.5661, 0.4365], ["Zn", 0.6239, 0.2581, 0.0515], ["Zn", 0.6267, 0.7274, 0.4782], ["Zn", 0.2873, 0.4642, 0.1898], ["Zn", 0.6535, 0.1077, 0.472], ["Zn", 0.1201, 0.547, 0.8796], ["Zn", 0.0637, 0.3139, 0.5154], ["O", 0.6372, 0.1195, 0.9934], ["Zn", 0.6522, 0.7087, 0.9584], ["O", 0.3977, 0.5037, 0.0925], ["O", 0.4009, 0.935, 0.5968], ["Zn", 0.321, 0.0965, 0.347], ["Zn", 0.5268, 0.1038, 0.8768], ["O", 0.0367, 0.0003, 0.3429], ["Zn", 0.8927, 0.5157, 0.2643], ["Zn", 0.7849, 0.2846, 0.8608], ["Zn", 0.9067, 0.9569, 0.4203], ["O", 0.1402, 0.56, 0.5492], ["Zn", 0.2806, 0.1777, 0.856], ["O", 0.6666, 0.8187, 0.6012], ["Zn", 0.6542, 0.1375, 0.6898], ["Zn", 0.3617, 0.8865, 0.1842], ["N", 0.4103, 0.1778, 0.9413], ["Zn", 0.1625, 0.8951, 0.3405], ["O", 0.0301, 0.0651, 0.8136], ["O", 0.5576, 0.6095, 0.5936], ["Zn", 0.905, 0.7225, 0.4475], ["N", 0.3542, 0.6757, 0.9354], ["O", 0.5548, 0.5538, 0.2795], ["N", 0.2086, 0.8594, 0.2028], ["Zn", 0.0988, 0.5548, 0.3864], ["Zn", 0.7331, 0.1029, 0.2591], ["Zn", 0.8921, 0.5021, 0.813], ["Zn", 0.663, 0.4809, 0.8904], ["Zn", 0.7942, 0.9066, 0.6102], ["O", 0.6755, 0.6165, 0.8345], ["O", 0.5245, 0.7916, 0.7667], ["Zn", 0.1804, 0.3263, 0.0213], ["Zn", 0.6052, 0.4749, 0.5565], ["O", 0.7546, 0.4558, 0.5918], ["Zn", 0.5093, 0.0226, 0.2663], ["O", 0.1888, 0.4812, 0.0011], ["Zn", 0.8382, 0.3343, 0.643], ["Zn", 0.2019, 0.6251, 0.6767], ["Zn", 0.0389, 0.5018, 0.6492], ["Zn", 0.8882, 0.1334, 0.5826], ["O", 0.5938, 0.6195, 0.0659], ["O", 0.6245, 0.3375, 0.9104], ["Zn", 0.4115, 0.653, 0.5451], ["O", 0.9419, 0.8233, 0.8657], ["O", 0.0024, 0.5995, 0.9831], ["Zn", 0.4238, 0.1075, 0.0732], ["Zn", 0.48, 0.2893, 0.5433], ["Zn", 0.3717, 0.879, 0.456], ["Zn", 0.0686, 0.9199, 0.8376], ["O", 0.1373, 0.6854, 0.8056], ["O", 0.8779, 0.1787, 0.9352], ["O", 0.0259, 0.0545, 0.568], ["Zn", 0.1285, 0.0898, 0.6914], ["O", 0.9648, 0.2211, 0.2751], ["Zn", 0.6535, 0.3461, 0.3147], ["Zn", 0.4598, 0.2881, 0.2239], ["O", 0.8523, 0.8515, 0.3149], ["Zn", 0.9315, 0.7172, 0.2342], ["Zn", 0.4681, 0.3141, 0.9034], ["O", 0.2914, 0.1258, 0.7078], ["Zn", 0.634, 0.9611, 0.0634], ["N", 0.149, 0.2432, 0.9031], ["O", 0.1467, 0.9108, 0.7035], ["O", 0.7194, 0.2073, 0.3603], ["Zn", 0.2358, 0.7112, 0.2146], ["Zn", 0.0413, 0.1424, 0.9529], ["O", 0.0413, 0.0511, 0.0812], ["O", 0.6382, 0.7456, 0.3123], ["O", 0.927, 0.8422, 0.5371], ["N", 0.2301, 0.1783, 0.428], ["Zn", 0.2283, 0.7503, 0.9243], ["Zn", 0.8727, 0.5221, 0.0429], ["N", 0.9306, 0.6017, 0.7074], ["Zn", 0.8695, 0.9151, 0.1641], ["O", 0.564, 0.3858, 0.4425], ["Zn", 0.4346, 0.0813, 0.6534], ["Zn", 0.5954, 0.9099, 0.844], ["Zn", 0.2289, 0.3, 0.3323], ["N", 0.5925, 0.3379, 0.1716], ["N", 0.5586, 0.0267, 0.7536], ["O", 0.8177, 0.6134, 0.1582], ["Zn", 0.0118, 0.0918, 0.2197], ["N", 0.7899, 0.2059, 0.7164], ["O", 0.2012, 0.8761, 0.4839], ["O", 0.9718, 0.4492, 0.1483], ["Zn", 0.8798, 0.096, 0.7885], ["Zn", 0.3346, 0.52, 0.9492], ["O", 0.9712, 0.8156, 0.1264], ["O", 0.9162, 0.2741, 0.5147], ["Zn", 0.0908, 0.5416, 0.1074], ["O", 0.1738, 0.4712, 0.7524], ["Zn", 0.6743, 0.6388, 0.2064], ["Zn", 0.8016, 0.8776, 0.8699], ["Zn", 0.1083, 0.0945, 0.4469], ["O", 0.7673, 0.6513, 0.4899], ["Zn", 0.9896, 0.7204, 0.7684], ["N", 0.967, 0.6234, 0.3508], ["O", 0.9637, 0.3857, 0.7271]]}, "structure_after_r2scan": {"lattice_angstrom": [[12.554, 0.109, 0.305], [0.109, 12.862, 0.183], [0.305, 0.183, 12.396]], "sites_fractional": [["Zn", 0.0552, 0.345, 0.249], ["Zn", 0.0858, 0.3098, 0.7871], ["O", 0.4228, 0.1529, 0.2262], ["O", 0.3711, 0.3812, 0.3061], ["O", 0.1924, 0.5753, 0.233], ["O", 0.6281, 0.0083, 0.3443], ["O", 0.1294, 0.8506, 0.9585], ["O", 0.371, 0.9655, 0.3205], ["Zn", 0.28, 0.4675, 0.5094], ["Zn", 0.6101, 0.6995, 0.6951], ["O", 0.2003, 0.3305, 0.1813], ["Zn", 0.7831, 0.0961, 0.021], ["O", 0.4077, 0.7371, 0.1787], ["Zn", 0.7056, 0.8826, 0.3182], ["O", 0.3995, 0.4298, 0.8354], ["O", 0.4833, 0.9752, 0.1129], ["O", 0.4712, 0.7702, 0.4401], ["Zn", 0.0007, 0.7488, 0.9941], ["Zn", 0.271, 0.8622, 0.64], ["Zn", 0.2643, 0.2287, 0.5819], ["Zn", 0.4662, 0.484, 0.3681], ["O", 0.1117, 0.3967, 0.3952], ["Zn", 0.5336, 0.9011, 0.6408], ["O", 0.323, 0.7145, 0.6562], ["Zn", 0.5525, 0.4842, 0.1302], ["O", 0.807, 0.9606, 0.7478], ["O", 0.8049, 0.4183, 0.3494], ["N", 0.6724, 0.8478, 0.9512], ["Zn", 0.7924, 0.5023, 0.47], ["Zn", 0.3097, 0.4051, 0.7234], ["Zn", 0.4409, 0.6552, 0.0518], ["Zn", 0.3957, 0.7124, 0.793], ["Zn", 0.1074, 0.9071, 0.1035], ["N", 0.3491, 0.3557, 0.5836], ["Zn", 0.4917, 0.7081, 0.3007], ["Zn", 0.8625, 0.2703, 0.3748], ["O", 0.8151, 0.4698, 0.9476], ["N", 0.7484, 0.0051, 0.1366], ["O", 0.7965, 0.0314, 0.4997], ["N", 0.5428, 0.1576, 0.5612], ["Zn", 0.7872, 0.5893, 0.6702], ["Zn", 0.0639, 0.9052, 0.5709], ["O", 0.1164, 0.2477, 0.6436], ["O", 0.3568, 0.5728, 0.4285], ["Zn", 0.6303, 0.2733, 0.0488], ["Zn", 0.6342, 0.7255, 0.4762], ["Zn", 0.2933, 0.459, 0.1896], ["Zn", 0.6553, 0.1057, 0.4638], ["Zn", 0.1235, 0.5433, 0.8821], ["Zn", 0.0589, 0.3101, 0.5171], ["O", 0.6434, 0.1501, 0.9659], ["Zn", 0.6521, 0.7053, 0.9341], ["O", 0.4048, 0.5006, 0.0891], ["O", 0.3963, 0.9398, 0.591], ["Zn", 0.3188, 0.1009, 0.348], ["Zn", 0.5193, 0.1068, 0.8713], ["O", 0.0467, 0.0, 0.3419], ["Zn", 0.9064, 0.5242, 0.2854], ["Zn", 0.7356, 0.2437, 0.8524], ["Zn", 0.9113, 0.9524, 0.4167], ["O", 0.1499, 0.552, 0.5468], ["Zn", 0.2739, 0.1786, 0.86], ["O", 0.6611, 0.8255, 0.5916], ["Zn", 0.6462, 0.1312, 0.6768], ["Zn", 0.3628, 0.8891, 0.1722], ["N", 0.4064, 0.1867, 0.939], ["Zn", 0.1686, 0.8939, 0.338], ["O", 0.0237, 0.0605, 0.8172], ["O", 0.5506, 0.614, 0.5859], ["Zn", 0.9126, 0.7072, 0.4838], ["N", 0.3471, 0.6672, 0.9311], ["O", 0.5587, 0.5667, 0.2656], ["N", 0.2132, 0.8549, 0.1964], ["Zn", 0.1075, 0.5563, 0.3872], ["Zn", 0.727, 0.1013, 0.2473], ["Zn", 0.897, 0.4921, 0.8221], ["Zn", 0.6678, 0.4957, 0.9074], ["Zn", 0.7903, 0.907, 0.608], ["O", 0.6887, 0.6199, 0.8012], ["O", 0.5159, 0.7967, 0.768], ["Zn", 0.1758, 0.3208, 0.0295], ["Zn", 0.6006, 0.4769, 0.5667], ["O", 0.743, 0.4483, 0.6154], ["Zn", 0.5068, 0.0222, 0.2644], ["O", 0.1932, 0.4711, 0.0016], ["Zn", 0.8332, 0.327, 0.6546], ["Zn", 0.1948, 0.6331, 0.6648], ["Zn", 0.0433, 0.4913, 0.6532], ["Zn", 0.8808, 0.1301, 0.5789], ["O", 0.5941, 0.5926, 0.0169], ["O", 0.6255, 0.3512, 0.9018], ["Zn", 0.4095, 0.661, 0.534], ["O", 0.942, 0.8136, 0.8647], ["O", 0.0166, 0.6014, 0.995], ["Zn", 0.4261, 0.1202, 0.0745], ["Zn", 0.4828, 0.2909, 0.5368], ["Zn", 0.3698, 0.8829, 0.4507], ["Zn", 0.0621, 0.9161, 0.8361], ["O", 0.1362, 0.6805, 0.8009], ["O", 0.8678, 0.1745, 0.9285], ["O", 0.0224, 0.0587, 0.567], ["Zn", 0.1238, 0.0894, 0.6899], ["O", 0.9899, 0.217, 0.2983], ["Zn", 0.6665, 0.3519, 0.3151], ["Zn", 0.4697, 0.2923, 0.2295], ["O", 0.8563, 0.8677, 0.3059], ["Zn", 0.9318, 0.7323, 0.2547], ["Zn", 0.4721, 0.3183, 0.898], ["O", 0.2863, 0.1267, 0.7111], ["Zn", 0.6302, 0.9359, 0.0681], ["N", 0.1388, 0.2375, 0.9154], ["O", 0.1442, 0.9193, 0.7], ["O", 0.7268, 0.2059, 0.3463], ["Zn", 0.2458, 0.7099, 0.2089], ["Zn", 0.0252, 0.1392, 0.9535], ["O", 0.015, 0.0357, 0.0875], ["O", 0.65, 0.7483, 0.3156], ["O", 0.9286, 0.8425, 0.5402], ["N", 0.2282, 0.1819, 0.4337], ["Zn", 0.2232, 0.7455, 0.9205], ["Zn", 0.8844, 0.5285, 0.0611], ["N", 0.9344, 0.5921, 0.7033], ["Zn", 0.8799, 0.9296, 0.1507], ["O", 0.5706, 0.3956, 0.4442], ["Zn", 0.4266, 0.0813, 0.6486], ["Zn", 0.5892, 0.9115, 0.8422], ["Zn", 0.2402, 0.3058, 0.3428], ["N", 0.603, 0.3463, 0.1742], ["N", 0.5495, 0.0248, 0.7501], ["O", 0.8305, 0.6202, 0.1764], ["Zn", 0.015, 0.0982, 0.2201], ["N", 0.781, 0.1909, 0.7083], ["O", 0.2018, 0.8705, 0.4836], ["O", 0.9829, 0.4522, 0.1682], ["Zn", 0.875, 0.0885, 0.787], ["Zn", 0.3371, 0.514, 0.9465], ["O", 0.9724, 0.8143, 0.1276], ["O", 0.9104, 0.2739, 0.5189], ["Zn", 0.1023, 0.5396, 0.1142], ["O", 0.1636, 0.4584, 0.7574], ["Zn", 0.6934, 0.6272, 0.233], ["Zn", 0.8021, 0.8691, 0.8685], ["Zn", 0.0986, 0.1071, 0.4363], ["O", 0.7706, 0.6425, 0.5151], ["Zn", 0.9828, 0.7065, 0.7708], ["N", 0.9751, 0.6319, 0.3652], ["O", 0.9554, 0.378, 0.7327]]}, "run_times": ["r²SCAN and HSE06 on the channel's crystal in our DFT code (8 atoms): 8 s on 16 vCPUs (Intel Xeon).", "melt, quench and vibrations of the glass with PET-MAD, 6 runs (147 atoms): 2,649 to 4,424 s each on 4 vCPUs (AMD EPYC).", "r²SCAN relaxation of the glass in our DFT code, with no result: 371 s on 16 vCPUs (AMD EPYC).", "r²SCAN relaxation of the glass in our DFT code, 5 runs (147 atoms): 238 to 810 s each on 16 vCPUs (AMD EPYC, Intel Xeon).", "levels of the glass in our DFT code, once with HSE06 and twice with dielectric-dependent PBE0, 5 runs (147 atoms): 733 to 990 s each on 16 vCPUs (AMD EPYC).", "melt and quench of the insulator on the channel with PET-MAD, 10 runs (318 atoms): 708 to 2,526 s each on 16 vCPUs (AMD EPYC, Intel Xeon).", "r²SCAN relaxation of the stack in our DFT code, 10 runs (414 atoms): 269 to 983 s each on 16 vCPUs (AMD EPYC, Intel Xeon)."]}